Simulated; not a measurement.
{"formula": "RuZnP", "space_group": "Pnma", "property": "electric field gradients and quadrupole couplings", "method": {"name": "r²SCAN", "program": "dft", "known_error": "In our tests on 74 crystals, 83 quadrupole couplings of various elements lay typically 10% from the measured ones, and within 25% four times in five, though small ones can be far off."}, "notes": ["The gradients are for atoms at rest. Vzz is the tensor's principal value of largest size. A coupling is the size of eQVzz/h, for the isotope's tabulated quadrupole moment Q (Stone, IAEA, INDC(NDS)-0833, 2021)."], "caution": "Some of these results are doubtful; see the notes after them.", "values": {"sites": {"Ru": {"Vzz_1e21_V_per_m2": 1.87, "asymmetry": 0.36, "isotope": "101Ru", "quadrupole_coupling_size_MHz": 20.7, "highest_NQR_line_MHz": 6.07}, "Zn": {"Vzz_1e21_V_per_m2": -2.47, "asymmetry": 0.41, "Vzz_axis": "towards a neighbouring Ru", "isotope": "67Zn", "quadrupole_coupling_size_MHz": 7.27, "highest_NQR_line_MHz": 2.12}, "P": {"Vzz_1e21_V_per_m2": 5.76, "asymmetry": 0.5}}}, "structure": {"cell": {"a": 6.347, "b": 3.9, "c": 6.792}, "sites": [["Ru", "4c", 0.1636, 0.25, 0.0195], ["Zn", "4c", 0.0504, 0.25, 0.6262], ["P", "4c", 0.315, 0.25, 0.3404]], "relaxed_in": "r²SCAN", "starting_structure": "a calculated one from the Alexandria database"}, "ground_state": {"method": "r²SCAN", "program": "dft", "energy_above_hull_meV_per_atom": 57, "magnetic_order": "none"}, "notes_on_the_results": {"notes": ["At Ru and P, a coarser mesh of k-points may change the gradient by up to a quarter, or by 0.04 × 10²¹ V/m² where it is small."]}, "run_times": {"this_property": ["r²SCAN single point with electric field gradients (12 atoms, 1,120 k-points): 18 s on 16 vCPUs (AMD EPYC).", "r²SCAN single point with electric field gradients (12 atoms, 540 k-points): 21 s on 4 vCPUs (AMD EPYC).", "Together these used 6.2 vCPU-minutes."]}}